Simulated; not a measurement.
{"property": "migration barrier, by several methods", "host": "BAs", "host_structure": "zinc-blende", "defect": "interstitial Ar", "charge": 0, "unpaired_electrons": 0, "definition": "The highest point of the lowest path that was found on which the guest can travel without end in at least one direction, counted from the defect's lowest form (a form is a relaxed local minimum), at a fixed charge and spin. As for diffusion in equilibrium, the path needn't pass through that form, though a guest that starts there has to get out of it first. The guest may take a host atom's site while that atom stays beside it (within 3.3 Å for the lowest form, unless the path has a lower one, and about 4.7 Å on the way, or 0.3 Å more in the larger cell). It leaves out the energy to form the defect, and any trapping at others. That path is r²SCAN's, for travel in all three dimensions. Only this charge was tried. It needn't be the stable one at a given Fermi level.", "in_every_method": "The structures are r²SCAN's, in fixed supercells on the host's r²SCAN lattice, and the other methods' values are at those. A method shares the doubts of those that it builds on. There is no zero-point, thermal or spin–orbit term, and the two functionals have no added dispersion term. The values are for supercells with no spin polarisation, and a state with opposite moments on two parts of the defect can be lower.", "check_against_measurements": "Only the two functionals were set against measurements of anything like this defect. The search can miss a lower form or path, which no later method would mend, and a measured barrier can include trapping or be along a harder direction.", "methods": [{"method": "r²SCAN", "program": "dft", "how": "Plane-wave PAW DFT, on the host's r²SCAN lattice, with the supercell fixed and all atoms free. Forms were relaxed from many starts and joined by climbing-image elastic bands, in r²SCAN at 420 eV, in 64 sites with 2×2×2 k-points. The search then went on from its low forms and hops in 216 sites with one mean-value k-point. In all it took 49 relaxations and 40 bands in r²SCAN. r²SCAN's barrier is from single points on the deciding structures, at 520 eV with 2×2×2 k-points. Those runs were made earlier, and aren't among the times below.", "known_error": "It missed 10 loosely measured barriers of interstitials, most in nitrides, by 0.43 eV on average (at worst 1.15 too low).", "barrier_eV": 1.81}, {"method": "HSE06", "program": "dft", "how": "r²SCAN's value, plus the change from r²SCAN to HSE06 in self-consistent single points, in 64 sites at 520 eV with 2×2×2 k-points.", "known_error": "With its own structures it did about as well as r²SCAN on those.", "barrier_eV": 1.79}, {"method": "RPA+ on r²SCAN's orbitals", "program": "dft", "how": "r²SCAN's value, plus the change from r²SCAN to exact exchange with random-phase correlation and a local short-range correction, evaluated once on r²SCAN's orbitals. That is for the whole cell of 64 sites at 500 eV, without the cores' correlation, at the one k-point (½, ½, 0).", "known_error": "It wasn't checked on this sort of defect, and was no nearer than r²SCAN to other guests' measured barriers. Another k-point moved its change by up to 0.24 eV in a test with a small gap, and by 0.03 or less in four others.", "barrier_eV": 1.66, "each_run_with_its_scf": ["12.3 minutes on 32 vCPUs, with 18 GiB", "9.7 minutes on 32 vCPUs, with 18 GiB"]}, {"method": "RPA+ on HSE06's orbitals", "program": "dft", "how": "HSE06's value, plus the change from HSE06 to exact exchange with random-phase correlation and a local short-range correction, evaluated once on HSE06's orbitals. That is for the whole cell of 64 sites at 500 eV, without the cores' correlation, at the one k-point (½, ½, 0).", "known_error": "It wasn't checked on this sort of defect, and was no nearer than r²SCAN to other guests' measured barriers. Other k-points moved its change by up to 0.05 eV in five hops in Si and Ge.", "barrier_eV": 1.67, "each_run_with_its_scf": ["19.6 minutes on 32 vCPUs, with 21 GiB", "14.9 minutes on 32 vCPUs, with 21 GiB"]}, {"method": "CCSD(T) embedded in RPA+", "program": "dft", "how": "The value in RPA+ on HSE06's orbitals, plus the change when coupled cluster with singles, doubles and perturbative triples replaces it for 62 electrons on and around 1 Ar, 3 As and 6 B, in the same cell and at the same k-point. It keeps about 8 to 11 virtual natural orbitals for each occupied one, with an MP2 correction for more. The rest of the crystal stays in RPA+.", "known_error": "It wasn't checked on this sort of defect, and was no nearer than r²SCAN to other guests' measured barriers. A larger region or more virtual orbitals moved it by up to 0.03 eV in five simple closed-shell hops.", "doubts": ["Some of these results are doubtful; see the notes after them."], "barrier_eV": 1.72, "each_run_with_its_scf_and_rpa": ["42.0 minutes on 32 vCPUs, with 42 GiB", "37.2 minutes on 32 vCPUs, with 35 GiB"], "notes_on_the_results": {"doubts": ["The region's orbitals weren't clearly set apart from the rest in both structures, so the two regions may not be alike."]}}], "warnings_in_those_runs": {"correlation_precision": "With these settings, the correlated method runs partly below double precision."}, "structures": {"about": "r²SCAN's places in the smaller cell, in Å, of the atoms near the change, at the minimum and then at the saddle, where like atoms are paired by nearness. The saddle needn't lie beside the minimum, so the arrows needn't show a single hop, and an atom's periodic image may be nearer to the guest than the place that is shown. A star marks CCSD(T)'s region.", "unit_cell_ang": [[4.784, 0.0, 0.0], [0.0, 4.784, 0.0], [0.0, 0.0, 4.784]], "supercell_ang": [[0.0, 0.0, 9.568], [9.568, 0.0, 0.0], [0.0, 9.568, 0.0]], "atoms": ["Ar* 0.00 0.00 0.00 → -0.26 0.26 1.02", "As* -1.12 1.12 -1.76 → -0.54 0.54 -1.42", "B* 1.21 -1.21 0.63 → 1.14 -1.13 0.49", "B* 0.76 1.71 -2.32 → 0.78 1.68 -2.35", "B* -1.71 -0.76 -2.32 → -1.68 -0.78 -2.35", "B* -1.78 1.78 0.13 → -1.72 1.72 0.02", "B* -1.57 -0.80 2.56 → -1.65 -0.85 2.64", "B* 0.80 1.57 2.56 → 0.85 1.65 2.64", "As* -0.34 -2.18 1.54 → -0.37 -2.23 1.50", "As* 2.18 0.35 1.54 → 2.23 0.37 1.50", "As -2.90 0.41 -3.52 → -2.86 0.41 -3.46", "As -0.41 2.90 -3.52 → -0.41 2.86 -3.46", "As -2.80 0.43 1.34 → -2.89 0.43 1.36", "As -0.43 2.80 1.34 → -0.42 2.89 1.36", "As -2.94 2.94 -1.05 → -2.88 2.89 -1.08", "As -0.40 0.41 3.76 → -0.41 0.41 3.82", "B -1.62 1.62 -4.67 → -1.62 1.62 -4.61", "B -4.06 1.63 -2.25 → -4.02 1.62 -2.24", "B -1.63 4.06 -2.25 → -1.61 4.02 -2.24", "As 2.05 -2.05 -1.00 → 2.01 -2.01 -1.05", "As 1.96 0.42 -3.40 → 1.99 0.42 -3.43", "As -0.42 -1.95 -3.40 → -0.42 -1.98 -3.43"]}, "run_times": ["r²SCAN single point, in the DFT code, 2 runs (65 atoms): 16 to 20 s each on 16 vCPUs (AMD EPYC).", "HSE06 single point, in the DFT code, 2 runs (65 atoms): 73 to 95 s each on 16 vCPUs (AMD EPYC).", "RPA+ single point on r²SCAN's orbitals, in the DFT code, 2 runs (65 atoms): 584 to 738 s each on 32 vCPUs (AMD EPYC).", "RPA+ single point on HSE06's orbitals, in the DFT code, 2 runs (65 atoms): 896 to 1,180 s each on 32 vCPUs (AMD EPYC).", "CCSD(T) within RPA+ single point on HSE06's orbitals, in the DFT code, 2 runs (65 atoms): 2,235 to 2,519 s each on 32 vCPUs (AMD EPYC)."]}